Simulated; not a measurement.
{"formula": "CrGaAl", "space_group": "P4_2/mmc", "property": "plasma frequency and Fermi velocity", "method": {"name": "r²SCAN", "program": "The DFT code and BoltzTraP2 26.3.1", "known_error": "In our tests on 28 metals, its plasma frequencies missed the measured ones by 13% in the median and were mostly too high, most of all in the magnets Fe and FeSn, at 1.7 and 2.6 times the measured."}, "notes": ["BoltzTraP2 interpolated the bands from 189 irreducible k-points. The sums over the Fermi surface are at 300 K, without spin–orbit coupling. The plasma frequency is Drude's, unscreened. All electrons are taken to have one mean free path λ, which isn't calculated. Correlations that make electrons heavier are left out.", "These are the figures of the magnetic order that is given, and can change much with that order.", "The remaining notes are on the crystal's structure and ground state.", "r²SCAN puts the magnetic metals Cr, Fe and Co too low in energy beside many of their compounds, so one that has been made can seem unstable, most of all where that element is among its competing phases.", "r²SCAN can give a metal moments that are too large, or that the real one lacks, and can choose the wrong order.", "r²SCAN's large moments on Cr made several metals' volumes over 5% too large in our tests."], "structure": {"cell": {"a": 4.391, "c": 5.343}, "sites": [["Cr", "2e", 0, 0, 0.25], ["Ga", "2c", 0, 0.5, 0], ["Al", "2d", 0, 0.5, 0.5]], "relaxed_in": "r²SCAN", "starting_structure": "a calculated one from the Alexandria database"}, "values": {"plasma_frequency_eV": 2.79, "rms_fermi_velocity_1e5_m_per_s": 3.14, "resistivity_times_mean_free_path_1e-16_ohm_m2": 22.9, "lowest_plasma_frequency_eV": 2.2, "highest_plasma_frequency_eV": 3.04, "resistivity_times_mean_free_path_along_best_axis_1e-16_ohm_m2": 20.7, "resistivity_times_mean_free_path_along_worst_axis_1e-16_ohm_m2": 29.3}, "ground_state": {"method": "r²SCAN", "program": "dft", "energy_above_hull_meV_per_atom": 111, "magnetic_order": "antiferromagnetic"}, "notes_on_the_results": {"notes": ["The plasma frequency is 3.04 eV in the ab plane and 2.20 along c, with a root mean square of 2.79. On their own k-mesh, these sums have 0.52 states per eV and atom at the Fermi level.", "The resistivity times λ is 20.7 × 10⁻¹⁶ Ω m² in the ab plane and 29.3 along c, with a harmonic mean of 22.9."]}, "run_times": {"this_property": ["r²SCAN single point with band energies (6 atoms, 864 k-points, bands at 84 k-points, spin-polarised): 36 s on 4 vCPUs (Intel Xeon).", "r²SCAN single point with band energies, 2 runs (6 atoms, 864 k-points, spin-polarised): 11 s (bands at 189 k-points) and 11 s (bands at 320 k-points) on 16 vCPUs (AMD EPYC).", "BoltzTraP2, band interpolation and Boltzmann transport, 2 runs (6 atoms, 10 bands): 4 s (84 irreducible k-points) and 6 s (189 irreducible k-points) on 4 vCPUs (AMD EPYC).", "Together these used 8.9 vCPU-minutes."]}}